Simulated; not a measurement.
{"film": "amorphous InGaZnO₄", "defect": "an oxygen vacancy", "method": "Plane-wave PAW DFT in VASP 6.6.1, with the potentials In_d, Ga_d_GW, Zn, O and H, at 450 eV, in a periodic amorphous cell of about 72 metal atoms, made self-consistent at the one k-point (¼, ¼, ¼). Each run begins with a rough one in PBEsol, which in a charged cell gives a BRMIX warning, as it starts from neutral atoms. Every run is a single point at a structure that r²SCAN relaxed in our DFT code, in a cell that a learned potential had quenched. A defect's structure is a minimum from a search about one site. It needn't be the lowest there, nor its charge the stable one. The cell has one defect for about 100 O, and a uniform background cancels any charge. Its O are matched to the perfect film's by the least movement, which also names any vacant site, and a distance from the defect is from the nearest of that site and its H. r²SCAN and LAK are meta-GGAs, and HSE06 is a screened hybrid. A shift is a core electron's binding energy, as XPS sees it, less its element's mean in the perfect cell. An initial-state shift has no hole, and is that of the depth of r²SCAN's 1s level, for the metals too. A shift with the hole comes from the cost in total energy of taking an electron from one atom's O 1s, In 3d, Ga 2p or Zn 2p shell and out of the cell, while the valence electrons relax, without spin, and the atoms and the other core electrons are held. That cost less the 1s level's depth is set against its mean over eight O, or two atoms of that metal, drawn at random from the perfect cell, and the difference is added to the initial-state shift. A defect's cell is aligned with the perfect one on the levels of the half of the atoms that lie furthest from the defect. The atoms described are any hydroxyl's O, the nearest metal to any H on metal and, where electrons are trapped, the nearby metal or pair of metals whose spheres gain most s electrons in r²SCAN. Beside an H, those must also match the metals that hold the electrons in our DFT code. If that leaves no O or no metal, the most changed one is added, which is that within 4 Å whose 1s level the defect moves most, up or down. In, Ga and Zn count as bonded to O within 2.65, 2.35 and 2.5 Å, and to H within 2.45, 2.2 and 2.25, and H to O within 1.3. Sites with no such form, which can be most of them, give no value. Two sites that lead to one form count once, and a quantity is over those that have it in all its methods.", "film's_making": "The film is modelled by 8 cubic, periodic and stoichiometric cells of 168 atoms, with no surface and no hydrogen of their own. A learned potential cooled each from a melt, at 10 K/ps from 1,900 to 700 K, at no pressure. r²SCAN relaxed the cells to zero pressure, though a cube keeps a shear stress of about 1 GPa, and aged them: it put a vacancy (neutral, and +2) or a proton at each O, or a hydride beside each metal atom, relaxed, undid that and relaxed again, and kept any form that was over 0.04 eV lower with no O–O or metal–metal bond. A wider search can still find lower ones. A sputtered or ALD film isn't made so, and its structure may differ.", "known_errors": "An initial-state shift can have the wrong sign beside a defect: in our first 450 or so defects, r²SCAN's hole added 0.4 to 1.0 eV at a hydroxyl, and took 0.3 to 1.0 eV from a metal with trapped electrons, 0.2 ± 0.1 from a hydride's metal and 0.1 ± 0.2 from an O beside a vacancy. Beside a charged defect that was alone, with no free carriers, the shifts would be roughly 0.2 eV higher for each positive charge and lower for each negative one, which can be 100% of them, and that isn't added. The few drawn atoms leave the zero of the shifts with a hole unsure by about 0.04 eV, or 8% of a shift of 0.5 eV. In five defects' cells, a cutoff of 600 eV or four k-points moved r²SCAN's shifts by at most 0.01 eV, or 2% of their mean size. Between gases, such shifts were within about 5% of those of PySCF with all electrons, though each metal had only two or three gases. No larger cell was tried, and no second code has repeated a film.", "lab_check": "Against hydroxyls' measured O 1s shifts in eight crystalline hydroxides and oxyhydroxides, r²SCAN's were 14% (0.16 eV) off on average, mostly too small, which passes our bar of 25%. LAK's and HSE06's were 12% off. In amorphous InGaZnO₄, ZnGa₂O₄ and ZnAl₂O₄, seven separations of O 1s from a metal's line, less the same in that metal's own oxide, were 92% (0.23 eV) off in r²SCAN, which misses that bar, though the sources themselves scatter by 0.1 to 0.3 eV. The shifts of metal–metal bonds in GaSe and InSe had the right sign and were 33% too small, but are too few for a test. No shift at a vacancy or a hydride was checked.", "summary_of": "XPS shifts", "density_g/cm³": 5.84, "cells": 8, "the Ga 2p shift of a metal with a share of the trapped electrons at charge 0, with the hole, in eV": {"values": 36, "how_many_of_those_are_of_a_form_that": {"leaves a lasting rearrangement of the film": 5, "is shallow in r²SCAN, and may ionise in a larger cell": 3}, "mean": {"r²SCAN": -0.42, "LAK": -0.46, "HSE06": -0.47}, "standard_deviation": {"r²SCAN": 0.31, "LAK": 0.32, "HSE06": 0.34}, "least": {"r²SCAN": -1.16, "LAK": -1.23, "HSE06": -1.29}, "most": {"r²SCAN": 0.09, "LAK": 0.07, "HSE06": 0.1}, "mean_by_the_atom's_neighbours,_or_for_a_hydroxyl's_H_by_its_O's": {"3 O (30 values)": {"r²SCAN": -0.45, "LAK": -0.48, "HSE06": -0.49}, "4 O (6 values)": {"r²SCAN": -0.3, "LAK": -0.32, "HSE06": -0.35}}}, "the Ga 2p shift of the most changed metal within 4 Å at charge +2, with the hole, in eV": {"values": 11, "how_many_of_those_are_of_a_form_that": {"leaves a lasting rearrangement of the film": 5, "lies over another that a wider search found at its site": 1}, "mean": {"r²SCAN": 0.49, "LAK": 0.49, "HSE06": 0.54}, "standard_deviation": {"r²SCAN": 0.39, "LAK": 0.4, "HSE06": 0.43}, "least": {"r²SCAN": -0.11, "LAK": -0.1, "HSE06": -0.11}, "most": {"r²SCAN": 0.87, "LAK": 0.9, "HSE06": 0.98}}, "the In 3d shift of a metal with a share of the trapped electrons at charge 0, with the hole, in eV": {"values": 50, "how_many_of_those_are_of_a_form_that": {"is shallow in r²SCAN, and may ionise in a larger cell": 3, "leaves a lasting rearrangement of the film": 3}, "mean": {"r²SCAN": -0.34, "LAK": -0.35, "HSE06": -0.4}, "standard_deviation": {"r²SCAN": 0.26, "LAK": 0.27, "HSE06": 0.28}, "most": {"r²SCAN": 0.17, "LAK": 0.21, "HSE06": 0.15}, "mean_by_the_atom's_neighbours,_or_for_a_hydroxyl's_H_by_its_O's": {"3 O (12 values)": {"r²SCAN": -0.23, "LAK": -0.24, "HSE06": -0.29}, "4 O (29 values)": {"r²SCAN": -0.38, "LAK": -0.38, "HSE06": -0.44}, "5 O (8 values)": {"r²SCAN": -0.39, "LAK": -0.4, "HSE06": -0.46}}}, "the In 3d shift of the most changed metal within 4 Å at charge +2, with the hole, in eV": {"values": 24, "how_many_of_those_are_of_a_form_that": {"leaves a lasting rearrangement of the film": 5, "lies over another that a wider search found at its site": 3}, "mean": {"r²SCAN": 0.41, "LAK": 0.41, "HSE06": 0.46}, "standard_deviation": {"r²SCAN": 0.24, "LAK": 0.25, "HSE06": 0.25}, "least": {"r²SCAN": -0.17, "LAK": -0.18, "HSE06": -0.15}, "most": {"HSE06": 0.9}, "mean_by_the_atom's_neighbours,_or_for_a_hydroxyl's_H_by_its_O's": {"4 O (9 values)": {"r²SCAN": 0.52, "LAK": 0.52, "HSE06": 0.59}, "5 O (15 values)": {"r²SCAN": 0.34, "LAK": 0.34, "HSE06": 0.38}}}, "the O 1s shift of the most changed O within 4 Å at charge +2, with the hole, in eV": {"values": 71, "how_many_of_those_are_of_a_form_that": {"lies over another that a wider search found at its site": 12, "leaves a lasting rearrangement of the film": 19}, "mean": {"r²SCAN": 0.36, "LAK": 0.37, "HSE06": 0.38}, "standard_deviation": {"r²SCAN": 0.38, "LAK": 0.39, "HSE06": 0.4}, "least": {"r²SCAN": -0.61, "LAK": -0.64, "HSE06": -0.64}, "most": {"r²SCAN": 1.25, "LAK": 1.27, "HSE06": 1.31}, "mean_by_the_atom's_neighbours,_or_for_a_hydroxyl's_H_by_its_O's": {"Ga2Zn2 (3 values)": {"r²SCAN": 0.42, "LAK": 0.43, "HSE06": 0.43}, "In2Ga (5 values)": {"r²SCAN": 0.13, "LAK": 0.16, "HSE06": 0.15}, "In2GaZn (9 values)": {"r²SCAN": 0.43, "LAK": 0.44, "HSE06": 0.47}, "In3 (3 values)": {"r²SCAN": 0.09, "LAK": 0.12, "HSE06": 0.13}, "In3Ga (6 values)": {"r²SCAN": 0.21, "LAK": 0.23, "HSE06": 0.24}, "In3Zn (4 values)": {"r²SCAN": 0.21, "LAK": 0.21, "HSE06": 0.23}, "InGa2 (7 values)": {"r²SCAN": 0.48, "LAK": 0.52, "HSE06": 0.52}, "InGaZn (8 values)": {"r²SCAN": 0.25, "LAK": 0.28, "HSE06": 0.27}, "InGaZn2 (11 values)": {"r²SCAN": 0.61, "LAK": 0.62, "HSE06": 0.63}, "InZn2 (3 values)": {"r²SCAN": -0.11, "LAK": -0.11, "HSE06": -0.14}}}, "the O 1s shift of the most changed O within 4 Å at charge 0, with the hole, in eV": {"values": 64, "how_many_of_those_are_of_a_form_that": {"is shallow in r²SCAN, and may ionise in a larger cell": 6, "leaves a lasting rearrangement of the film": 7}, "mean": {"r²SCAN": -0.07, "LAK": -0.08, "HSE06": -0.09}, "standard_deviation": {"r²SCAN": 0.47, "LAK": 0.48, "HSE06": 0.49}, "mean_by_the_atom's_neighbours,_or_for_a_hydroxyl's_H_by_its_O's": {"Ga2Zn (3 values)": {"r²SCAN": 0.44, "LAK": 0.45, "HSE06": 0.45}, "GaZn2 (6 values)": {"r²SCAN": -0.36, "LAK": -0.37, "HSE06": -0.41}, "In2Ga (6 values)": {"r²SCAN": -0.38, "LAK": -0.38, "HSE06": -0.4}, "In2GaZn (8 values)": {"r²SCAN": 0.24, "LAK": 0.23, "HSE06": 0.24}, "In2Zn2 (3 values)": {"r²SCAN": -0.53, "LAK": -0.58, "HSE06": -0.57}, "In3Ga (3 values)": {"r²SCAN": -0.33, "LAK": -0.34, "HSE06": -0.37}, "InGa2 (4 values)": {"r²SCAN": -0.12, "LAK": -0.12, "HSE06": -0.13}, "InGaZn (7 values)": {"r²SCAN": -0.06, "LAK": -0.07, "HSE06": -0.08}, "InGaZn2 (5 values)": {"r²SCAN": 0.23, "LAK": 0.2, "HSE06": 0.21}, "InZn3 (4 values)": {"r²SCAN": -0.28, "LAK": -0.32, "HSE06": -0.34}}}, "the Zn 2p shift of a metal with a share of the trapped electrons at charge 0, with the hole, in eV": {"values": 22, "how_many_of_those_are_of_a_form_that": {"is shallow in r²SCAN, and may ionise in a larger cell": 2, "leaves a lasting rearrangement of the film": 6}, "mean": {"r²SCAN": -0.02, "LAK": -0.05, "HSE06": -0.07}, "standard_deviation": {"r²SCAN": 0.34, "LAK": 0.34, "HSE06": 0.37}, "least": {"r²SCAN": -0.76, "LAK": -0.78}, "most": {"r²SCAN": 0.66, "LAK": 0.62, "HSE06": 0.65}, "mean_by_the_atom's_neighbours,_or_for_a_hydroxyl's_H_by_its_O's": {"2 O (3 values)": {"r²SCAN": 0.27, "LAK": 0.24, "HSE06": 0.23}, "3 O (16 values)": {"r²SCAN": -0.02, "LAK": -0.05, "HSE06": -0.07}, "4 O (3 values)": {"r²SCAN": -0.31, "LAK": -0.34, "HSE06": -0.39}}}, "the Zn 2p shift of the most changed metal within 4 Å at charge +2, with the hole, in eV": {"values": 36, "how_many_of_those_are_of_a_form_that": {"lies over another that a wider search found at its site": 8, "leaves a lasting rearrangement of the film": 9}, "mean": {"r²SCAN": 0.5, "LAK": 0.51, "HSE06": 0.55}, "standard_deviation": {"r²SCAN": 0.43, "LAK": 0.45, "HSE06": 0.46}, "least": {"r²SCAN": -0.75, "LAK": -0.79, "HSE06": -0.75}, "most": {"LAK": 1.29}, "mean_by_the_atom's_neighbours,_or_for_a_hydroxyl's_H_by_its_O's": {"3 O (13 values)": {"r²SCAN": 0.78, "LAK": 0.79, "HSE06": 0.83}, "4 O (23 values)": {"r²SCAN": 0.35, "LAK": 0.36, "HSE06": 0.38}}}, "the change from the perfect film in the mean initial-state shift of the O within 4 Å of the defect at charge +2, in eV": {"values": 71, "how_many_of_those_are_of_a_form_that": {"lies over another that a wider search found at its site": 12, "leaves a lasting rearrangement of the film": 19}, "mean": {"r²SCAN": 0.19}, "standard_deviation": {"r²SCAN": 0.14}, "least": {"r²SCAN": -0.18}, "most": {"r²SCAN": 0.44}}, "the change from the perfect film in the mean initial-state shift of the O within 4 Å of the defect at charge 0, in eV": {"values": 64, "how_many_of_those_are_of_a_form_that": {"is shallow in r²SCAN, and may ionise in a larger cell": 6, "leaves a lasting rearrangement of the film": 7}, "mean": {"r²SCAN": 0.03}, "standard_deviation": {"r²SCAN": 0.08}, "least": {"r²SCAN": -0.17}, "most": {"r²SCAN": 0.24}}, "the change from the perfect film in the number of the cell's O with an initial-state shift of over +0.8 eV at charge +2": {"values": 71, "how_many_of_those_are_of_a_form_that": {"lies over another that a wider search found at its site": 12, "leaves a lasting rearrangement of the film": 19}, "mean": {"r²SCAN": 1.42}, "standard_deviation": {"r²SCAN": 1.23}, "least": {"r²SCAN": -2.0}, "most": {"r²SCAN": 6.0}}, "the change from the perfect film in the number of the cell's O with an initial-state shift of over +0.8 eV at charge 0": {"values": 64, "how_many_of_those_are_of_a_form_that": {"is shallow in r²SCAN, and may ionise in a larger cell": 6, "leaves a lasting rearrangement of the film": 7}, "mean": {"r²SCAN": 0.38}, "standard_deviation": {"r²SCAN": 0.93}, "least": {"r²SCAN": -2.0}, "most": {"r²SCAN": 3.0}}}